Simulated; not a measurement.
{"property": "capture of carriers at a defect's level", "host": "silicon", "formula": "Si", "space_group": "Fd-3m", "defect": "Ge on a site of Si next to a vacancy of Si", "symbol": "Ge_Si–v_Si", "level": "(+1/0)", "series": ["Capture at the levels of Ge_Si–v_Si in silicon", "Capture at the (+1/0) level of Ge_Si in silicon, alone and with a neighbouring defect", "Capture at the (+1/0) level of v_Si in silicon, alone and with a neighbouring defect"], "method": "Every value is calculated by DFT, and not measured, in our plane-wave PAW DFT code. Each is under its method's name: the screened hybrid HSE06; DD-r²SCAN, which is r²SCAN with a share of 1/ε∞ = 0.089 of unscreened exact exchange; the middle-range hybrid HISS; or plain r²SCAN, whose gap is too narrow. The cell has 216 sites, on r²SCAN's lattice, with a shifted 2×2×2 k-mesh and smooth cutoffs centred on 300 eV (HSE06 and HISS) and 360 eV (DD-r²SCAN and r²SCAN). Each charge's start came from a search of many sites, shapes and spins in r²SCAN and HSE06, on an earlier build. HSE06 relaxed those starts. To find two states that a downhill path joins, one charge's structure is then given the other charge and relaxed. Each method relaxed both states at those spins, and followed each along the line through the minima, with closed shells kept unpolarised. Lower electronic states were searched for at both minima's structures, and not at the other points. The points take a looser SCF tolerance than the default, which moved a test's energy by under 0.2 meV. Where the carrier leaves its orbital on the defect, the difference of the two curves is extended as a straight line. Levels have Kumagai and Oba's correction (Phys. Rev. B 89, 195205), and count from that method's own band edges. Cross-sections follow Alkauskas, Yan and Van de Walle (Phys. Rev. B 90, 075202), on each method's anharmonic curves. All take HSE06's electron–phonon coupling with the bands within 26 meV of the edge, uncorrected for the cell's charge, and a point charge's Sommerfeld factor at HSE06's harmonic mean mass. That analysis is by our own code. There is no spin–orbit coupling, dispersion term, vibrational entropy or narrowing of the gap by vibrations.", "lab_check": {"result": "This kind missed most of the marks that were set before it was compared with measurements. Only its levels passed. The figures are HSE06's, mostly for Si, Ge and GaN, and no gate oxide or silicon nitride was checked.", "levels": "Passed in HSE06 and DD-r²SCAN, and missed in the other two. 55 of 57 were found, and missed by 0.13 eV on average (10% of the gap), and by up to 0.67. DD-r²SCAN's missed by 0.13, HISS's by 0.18 and r²SCAN's by 0.28. Differences within a host missed by 0.14 eV, which is 90% of their mean size, though those over 0.2 eV had the right sign in 93% of pairs. The only three in oxides (Ga₂O₃ and ZnO) were all about 0.4 eV too shallow (34 to 71% of their depth). HSE06's gaps of GaN and AlN are 8% too narrow, and the other hybrids' 5 to 16% too wide. Oxides' gaps may be further off.", "relaxation_energies": "Missed. 20 were too large by 0.17 eV on average (53% of the measured mean), as an offset and not a factor, and the other hybrids' were larger still. In GaN about 0.07 eV of that comes from how the measured ones are defined. Changes within a host were good to 28%, and those over 0.1 eV had the right sign in 96% of pairs. Ten phonon energies were 37% too low, largely as they leave out the ions beyond the cell.", "light": "Missed. All 16 energies were too low, by 0.45 eV on average (17%; DD-r²SCAN's missed by 12% and HISS's by 11%) and by up to 1.3 in ZnO, though changes over 0.2 eV within a host all had the right sign. Ten widths in GaN were within 11% on average, but their order was unreliable.", "cross_sections": "Missed badly. 30 of 44 got a value. The 16 that release under three times their relaxation energy were off by a median factor of 10, and by up to 10⁵. The other 14 were off by a median factor of about 6,000, and by up to 10¹⁰ or more, nearly all too low, as were all 7 at attractive centres.", "barriers": "Missed. The cross-sections' own had a value for only 11, which missed by 0.02 eV on average, or as much as their size. Of the 16 classical barriers on the curves, 8 were under 0.1 eV, and the rest were 0.12 to 2.3 eV. So a high barrier or a small cross-section here doesn't show that the real capture is slow."}, "known_error": "A random sample, of 69 levels of 25 defects, was repeated in HSE06 in a cell about twice as large, at one k-point. In gaps over 2 eV the levels moved by 0.3% of the gap on average, the relaxation energies by 1.5% of their mean and the barriers by 5% of theirs. In narrower gaps those were 1.3%, 7% and 27%, the last mostly in a few cases. Cross-sections typically moved under twofold, but at worst by over 10⁵ (in Ge). By the later, fuller set of those repeats, about one in nine distances between the minima, and one in seven Huang–Rhys factors, moved by 10% or more. Searching 26 crossings in all coordinates changed their barriers by about 20% of their mean, and lowered 5 by over 0.1 eV. In a small cell, VASP's HSE06 repeated 172 sums of the two relaxation energies to 0.3% of their mean in the wider gaps, and to 0.5% in the narrower. In one more it ended in another electronic state, and was 55% higher. A barrier that rests on an extended curve is rough. Searching 61 defects again, with three times the random moves, found a lower state at 7 of their 183 stable charges (4%).", "definitions": "Q is the mass-weighted distance along the straight line from the higher charge's minimum (x = 0) to the lower's (x = 1). A charge's relaxation energy is its energy at the other's structure above its own minimum. Its phonon energy is from the cell's curvature along Q about that minimum, and its Huang–Rhys factor counts the phonons in its relaxation. A barrier on the curves is the least classical energy at which the two states meet, with the carrier at its band's edge. Tunnelling or a crossing off the line can make a real activation energy far lower, and a repulsive centre's field adds to it. Marcus's is (released − λ)²/4λ, for the mean relaxation energy λ, where the two are within twofold. A capture is inverted if it releases more than the final charge's relaxation energy. Light's energies are vertical ones, between the level and that band's edge. They're given where they lie in the gap and both charges keep the carrier on the defect, and don't show that it glows. A width is at half height, for a Gaussian. It takes one vibration along the line for all those in the cell, and so is narrower than they would give wherever soft and stiff ones both take part. A cross-section is for direct capture by many phonons alone, into one final structure, and is the coefficient over √(3kT/m), with the density-of-states mass. It leaves out capture through excited or hydrogen-like states, other vibrations, Auger capture and light, so a real one can be far larger. The carrier is taken to be in its band, though many oxides trap holes by themselves. A host's atom between the sites, with an empty site beside it, has sometimes just swung aside by about 1 Å, with its bonds whole. A small v is a vacancy.", "notes_with_values_in_HSE06_unless_they_name_another_method": ["Some of these results are doubtful; see the notes after them."], "band_gap_eV": {"HSE06": 1.14, "DD-r²SCAN": 1.15, "HISS": 1.42, "r²SCAN": 0.77}, "level_above_valence_band_eV": {"HSE06": 0.18, "DD-r²SCAN": 0.25, "HISS": 0.54, "r²SCAN": 0.07}, "distance_between_the_minima_u½Å": {"HSE06": 6.34, "DD-r²SCAN": 6.24, "HISS": 6.93, "r²SCAN": 5.55}, "longest_move_of_an_atom_Å": {"HSE06": 0.55, "DD-r²SCAN": 0.4, "HISS": 0.53, "r²SCAN": 0.36}, "states": [{"charge": 1, "net_spin_μB": 1, "structure_in_HSE06": "One Ge lies on a 4-fold site of Si, with 3 Si at 2.38 to 2.39 Å. A 4-fold site of Si is empty, 2.49 Å from the Ge.", "relaxation_is_a_rough_one_from_an_extended_curve_in": "HSE06, DD-r²SCAN, HISS and r²SCAN", "relaxation_energy_eV": {"HSE06": 0.3, "DD-r²SCAN": 0.32, "HISS": 0.58, "r²SCAN": 0.21}, "phonon_energy_meV": {"HSE06": 12, "DD-r²SCAN": 14, "HISS": 14, "r²SCAN": 13}, "Huang_Rhys_factor": {"HSE06": 25.0, "DD-r²SCAN": 22.0, "HISS": 40.0, "r²SCAN": 17.0}}, {"charge": 0, "net_spin_μB": 0, "structure_in_HSE06": "One Ge lies 0.45 Å from a 4-fold site of Si, with 4 Si at 2.41 to 3.03 Å. A 4-fold site of Si is empty, 2.05 Å from the Ge.", "relaxation_energy_eV": {"HSE06": 0.49, "DD-r²SCAN": 0.47, "HISS": 0.61, "r²SCAN": 0.3}, "phonon_energy_meV": {"HSE06": 13, "DD-r²SCAN": 13, "HISS": 13, "r²SCAN": 12}, "Huang_Rhys_factor": {"HSE06": 38.0, "DD-r²SCAN": 36.0, "HISS": 46.0, "r²SCAN": 24.0}}], "electron_capture": {"reaction": "Ge_Si–v_Si(+1) + e⁻ → Ge_Si–v_Si(0)", "centre": "attractive", "energy_released_eV": {"HSE06": 0.96, "DD-r²SCAN": 0.9, "HISS": 0.87, "r²SCAN": 0.71}, "barrier_rests_on_an_extended_curve_in": "HSE06, DD-r²SCAN and HISS", "barrier_on_the_curves_eV": {"HSE06": 0.29, "DD-r²SCAN": "0.1 to 0.3, by where the extension begins", "HISS": 0.04, "r²SCAN": "not found, as the level stops moving"}, "Marcus's_barrier_eV": {"HSE06": 0.21, "DD-r²SCAN": 0.16, "HISS": 0.03, "r²SCAN": 0.19}, "emitted_light_eV": {"HSE06": 0.47, "DD-r²SCAN": 0.43, "HISS": 0.26, "r²SCAN": 0.4}, "its_width_at_0_K_eV": {"HSE06": 0.13, "r²SCAN": 0.03}, "doubts_on_the_cross_section": "In HISS the curves cross close to the minimum at which the coupling was taken, where a coupling that is linear in the move vanishes, so the cross-section may be off tenfold or more, mostly by being too small. An attractive centre often captures much faster through its hydrogen-like states.", "direct_multiphonon_cross_section_at_300_K_cm²": {"HSE06": 8.1e-18, "HISS": 4.5e-15}, "its_range_among_the_hybrids_in_decades": 2.7, "in_HSE06": {"coupling_eV_per_u½Å": 0.018, "coupling_taken_at": "Ge_Si–v_Si(+1)", "Sommerfeld_factor_at_300_K": 7.4, "coefficient_at_300_K_cm³_per_s": 1.7e-10, "cross_section_cm²": {"150 K": 4.1e-20, "450 K": 8.6e-17}, "its_activation_energy_near_300_K_eV": 0.17}}, "hole_capture": {"reaction": "Ge_Si–v_Si(0) + h⁺ → Ge_Si–v_Si(+1)", "centre": "neutral", "energy_released_eV": {"HSE06": 0.18, "DD-r²SCAN": 0.25, "HISS": 0.54, "r²SCAN": 0.07}, "barrier_rests_on_an_extended_curve_in": "DD-r²SCAN and HISS", "barrier_on_the_curves_eV": {"HSE06": 0.03, "DD-r²SCAN": 0.01, "HISS": 0.0, "r²SCAN": 0.04}, "Marcus's_barrier_eV": {"HSE06": 0.03, "DD-r²SCAN": 0.01, "HISS": 0.0, "r²SCAN": 0.03}, "absorbed_light_that_frees_the_carrier_eV": {"HSE06": 0.67, "DD-r²SCAN": 0.72, "HISS": 1.15, "r²SCAN": 0.37}, "doubts_on_the_cross_section": "A value over 7.5e-14 cm² passes what s-wave scattering allows at 300 K, so it only shows that the capture is very fast.", "direct_multiphonon_cross_section_at_300_K_cm²": {"HSE06": 2.6e-14, "HISS": 7.7e-14}, "its_range_among_the_hybrids_in_decades": 0.5, "in_HSE06": {"coupling_eV_per_u½Å": 0.014, "coupling_taken_at": "Ge_Si–v_Si(+1)", "Sommerfeld_factor_at_300_K": 1.0, "coefficient_at_300_K_cm³_per_s": 4.1e-07, "cross_section_cm²": {"150 K": 2e-14, "450 K": 2.4e-14}, "its_activation_energy_near_300_K_eV": 0.0}}, "agreement_between_methods": {"the_level_lies": {"in the gap's lower half": "HSE06, DD-r²SCAN, HISS and r²SCAN"}, "the_lower_barrier_on_the_curves_is": {"the hole's": "HSE06", "neither, within 0.05 eV or both too high": "HISS"}, "the_electron's_capture_is": {"inverted": "HSE06, DD-r²SCAN, HISS and r²SCAN"}, "the_hole's_capture_is": {"not inverted": "HSE06, DD-r²SCAN, HISS and r²SCAN"}, "range_of_λ_among_the_hybrids_as_percent_of_its_mean": 44}, "atoms_in_HSE06": {"orbital_that_takes_the_carrier": "By Löwdin's projections at x = 0.4 and one k-point, which can make like atoms differ, it has 21% on Si3 (mostly p), 13% on Ge1 (mostly p), 13% on Si1 (mostly p) and 5% on Si2 (mostly p), and 12% on the half of the atoms that is furthest from the defect.", "bonds_and_near_distances_that_change_most_Å_from_+1_to_0": ["Si3–Ge1 3.969 → 3.027", "Si2–Si1 3.396 → 2.987", "Si1–Ge1 3.816 → 3.541", "Si4–Ge1 2.384 → 2.552", "Si10–Si3 2.353 → 2.482", "Si8–Si2 2.415 → 2.502", "Si7–Si1 2.415 → 2.502", "Si10–Si11 2.365 → 2.427", "Si9–Si4 2.381 → 2.423"], "shortest_distances_between_a_vacancy's_neighbours_Å": ["Si–Si 3.40 → 2.99 (3.85 in the perfect crystal)", "Si–Ge 3.97 → 3.03 (3.85 in the perfect crystal)", "Si–Ge 3.82 → 3.54 (3.85 in the perfect crystal)", "Si–Ge 3.82 → 3.54 (3.85 in the perfect crystal)", "Si–Si 3.78 → 3.59 (3.85 in the perfect crystal)", "Si–Si 3.78 → 3.59 (3.85 in the perfect crystal)"], "columns": "atom | place at x = 0, in Å from the defect's middle | move to x = 1, in Å | moments at x = 0 and 1, in μB", "nearest_atoms": ["Ge1 | -0.71 -0.72 -0.72 | 0.01 0.39 0.39 | -0.01 0.00", "Si1 | 2.06 -0.51 1.90 | 0.08 0.17 -0.12 | 0.07 0.00", "Si2 | 2.06 1.90 -0.51 | 0.09 -0.12 0.17 | 0.07 0.00", "Si3 | -0.68 2.08 2.08 | -0.04 -0.28 -0.28 | 0.44 0.00", "Si4 | 0.79 -2.03 -2.03 | -0.10 0.19 0.19 | 0.00 0.00", "Si5 | -2.03 -2.01 0.80 | -0.04 0.03 -0.04 | 0.00 0.00", "Si6 | -2.03 0.80 -2.01 | -0.04 -0.04 0.03 | 0.00 0.00", "Si7 | 0.71 -1.90 3.34 | 0.04 0.09 -0.10 | 0.00 0.00", "Si8 | 0.71 3.34 -1.90 | 0.04 -0.10 0.09 | 0.00 0.00", "Si9 | -0.66 -3.37 -3.37 | 0.02 0.10 0.10 | 0.00 0.00", "Si10 | 0.70 3.43 3.43 | -0.02 -0.17 -0.17 | 0.04 0.00", "Si11 | -0.66 4.80 4.80 | 0.02 -0.10 -0.10 | 0.03 0.00"]}, "curves_in_HSE06": {"columns": "x | Q in u½Å | the cell's energy in eV above its own minimum, of Ge_Si–v_Si(+1) | of Ge_Si–v_Si(0). Brackets mark a point that the curve leaves out, as one charge's electrons are changing their state there or before it, and a dash one that wasn't obtained.", "points": ["-1.55 | -9.81 | 2.525 | –", "-1.16 | -7.38 | 1.407 | –", "-0.80 | -5.06 | 0.617 | –", "-0.53 | -3.33 | 0.248 | (0.959)", "0.00 | 0.00 | 0.000 | 0.486", "0.20 | 1.27 | 0.022 | 0.331", "0.40 | 2.53 | 0.072 | 0.201", "0.60 | 3.80 | 0.133 | 0.099", "0.80 | 5.07 | 0.203 | 0.028", "1.00 | 6.34 | (0.272) | 0.000", "1.47 | 9.30 | (0.597) | 0.255", "1.68 | 10.62 | (1.016) | 0.670", "1.89 | 11.96 | (1.842) | 1.495", "2.06 | 13.05 | – | 2.709"]}, "host_crystal": {"primitive_cell_Å": ["0.0000 2.7221 -2.7221", "-2.7221 -2.7221 0.0000", "0.0000 2.7221 2.7221"], "supercell_matrix": [[-3, -6, -3], [-3, 0, 3], [-3, 0, -3]], "nearest_image_Å": 16.3, "means_over_directions_in_HSE06": {"optical_permittivity": 11.22, "static_permittivity": 11.2}, "masses_of_one_band_and_valley_in_HSE06": {"electron": {"density_of_states": 0.32, "harmonic_mean": 0.26}, "hole": {"density_of_states": 0.57, "harmonic_mean": 0.22}}}, "notes_on_the_results": {"notes_with_values_in_HSE06_unless_they_name_another_method": ["In the search for starts Ge_Si–v_Si(0) had another spin within 0.1 eV, so its spin is undecided.", "At the other charge's structure Ge_Si–v_Si(0) has a lower electronic state than the one whose values are given: by 0.26 eV in HSE06 (net spin 0 μB), 0.45 eV in DD-r²SCAN (net spin 0 μB), 0.67 eV in HISS (net spin 0 μB) and 0.21 eV in r²SCAN (net spin 0 μB).", "In DD-r²SCAN and r²SCAN an atom ended over 0.25 Å from its start, so the values are for another structure than HSE06's.", "In DD-r²SCAN the carrier changes its orbital on the defect between the minima. The curves keep to one orbital, so barriers beyond that change are less sure.", "In HISS the curves leave out one or more points at or between the minima, from where the energy or slope breaks from their trend, so barriers beyond that are less sure.", "In r²SCAN the level stops moving along the line before it reaches the conduction band. An excited state, which an extended curve may follow, or other motions could still take it there, so this doesn't show that electrons are captured slowly."]}, "run_times": ["HSE06 relaxation and search for lower electronic states in our DFT code, 3 runs (215 atoms): 27 to 68 s each on one H200.", "HSE06 in our DFT code: both charges' relaxations, the points of both curves, and the searches for lower electronic states (215 atoms): 339 s on one H100.", "HSE06 relaxation of the perfect supercell, and band edges in the primitive cell, in our DFT code (216 atoms): 23 s on one H200.", "HSE06 electron–phonon couplings with the band edges in our DFT code (215 atoms): 218 s on one H200.", "DD-r²SCAN in our DFT code: both charges' relaxations, the points of both curves, and the searches for lower electronic states (215 atoms): 564 s on one H200.", "DD-r²SCAN relaxation of the perfect supercell, and band edges in the primitive cell, in our DFT code (216 atoms): 19 s on one H200.", "HISS in our DFT code: both charges' relaxations, the points of both curves, and the searches for lower electronic states (215 atoms): 314 s on one H200.", "HISS relaxation of the perfect supercell, and band edges in the primitive cell, in our DFT code (216 atoms): 29 s on one H100.", "r²SCAN in our DFT code: both charges' relaxations, the points of both curves, and the searches for lower electronic states (215 atoms): 2,138 s on 32 vCPUs (AMD EPYC).", "r²SCAN relaxation of the perfect supercell, and band edges in the primitive cell, in our DFT code (216 atoms): 34 s on 32 vCPUs (AMD EPYC)."]}